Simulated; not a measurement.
{"formula": "BiCrTeO6", "space_group": "P-31c", "property": "electric field gradients and quadrupole couplings", "method": {"name": "r²SCAN+U (U = 1 eV on Cr)", "program": "dft", "known_error": "In our tests on 74 crystals, none a known magnet or with a U, 83 quadrupole couplings lay typically 10% from the measured ones, but small ones can be far off, and in four salts with nearly degenerate d orbitals Fe's Mössbauer splittings were mostly 1.6 to 3 times too large."}, "notes": ["The gradients are for atoms at rest. Vzz is the tensor's principal value of largest size. A coupling is the size of eQVzz/h, for the isotope's tabulated quadrupole moment Q (Stone, IAEA, INDC(NDS)-0833, 2021, and for Bi arXiv:2503.19488). The gradients are calculated with harder PAW data than usual, which can change the gradients at elements other than Bi by about a tenth.", "Spin–orbit coupling is left out, which can move the gradients at and beside Bi and Te. In our tests it moved some heavy elements' by next to nothing, and Bi's in Bi₂Se₃ by over half.", "The gradients are those of the magnetic state, whose order, uneven filling of the orbitals or slight distortion can give a site a gradient or an asymmetry that the structure's symmetry forbids. Where it makes a site's atoms differ, the largest is given. An NQR line leaves out the hyperfine field of that order, which would split it.", "The remaining notes are on the crystal's structure and ground state.", "In our tests on oxides, the gap in r²SCAN with a U missed measured ones by 0.5 eV on average, and was about as often too wide as too narrow.", "With spin–orbit coupling a gap in r²SCAN+U is usually too narrow, so it needn't be nearer the real one than the gap without.", "r²SCAN+U can choose the wrong magnetic order, or give one to a crystal that really has none."], "caution": "Some of these results are doubtful; see the notes after them.", "structure": {"cell": {"a": 5.179, "c": 9.972}, "sites": [["Bi", "2b", 0, 0, 0], ["Cr", "2c", "1/3", "2/3", 0.25], ["Te", "2d", "2/3", "1/3", 0.25], ["O", "12i", 0.008, 0.3732, 0.6426]], "relaxed_in": "r²SCAN+U (U = 1 eV on Cr)", "starting_structure": "a calculated one from the Materials Project"}, "values": {"sites": {"Bi": {"Vzz_1e21_V_per_m2": -11.5, "asymmetry": 0.01, "Vzz_axis": "along c", "isotope": "209Bi", "quadrupole_coupling_size_MHz": 118, "highest_NQR_line_MHz": 19.6}, "Cr": {"Vzz_1e21_V_per_m2": 0.87, "asymmetry": 0.01, "isotope": "53Cr", "quadrupole_coupling_size_MHz": 3.16, "highest_NQR_line_MHz": 1.58}, "Te": {"Vzz_1e21_V_per_m2": 3.82, "asymmetry": 0.03}, "O": {"Vzz_1e21_V_per_m2": 9.89, "asymmetry": 0.86, "isotope": "17O", "quadrupole_coupling_size_MHz": 6.12, "highest_NQR_line_MHz": 1.66}}}, "ground_state": {"method": "r²SCAN+U", "program": "dft", "energy_above_hull_meV_per_atom": 0, "magnetic_order": "antiferromagnetic"}, "notes_on_the_results": {"notes": ["By Löwdin's projections, Bi's p orbital along the axis of Vzz holds 0.51 electrons, and the two across it 0.46 each on average. These counts move charge from anions to cations, so they compare only between sites with like neighbours, and to about 0.03 electron. In our tests an imbalance of under 0.2 electron followed the gradient poorly.", "Where the asymmetry is near 1, Vzz's sign and axis say little.", "The remaining notes are on the crystal's structure and ground state.", "The ground state's band edges weren't searched for again with spin–orbit coupling, so its gap with that may be too wide."]}, "run_times": {"this_property": ["r²SCAN+U single point with electric field gradients (36 atoms, 128 k-points, spin-polarised, 800 eV cutoff): 1.8 min on 16 vCPUs (AMD EPYC).", "r²SCAN+U single point (36 atoms, 128 k-points, spin-polarised): 61 s on 16 vCPUs (AMD EPYC).", "Together these used 45 vCPU-minutes."]}}